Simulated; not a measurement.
{"formula": "Ag2WO4", "space_group": "Fd-3m", "property": "relaxed structure and ground state", "method": {"name": "SCAN", "program": "VASP 6.6.1", "in_general": "The crystal is relaxed with density functional theory in VASP, a plane-wave PAW code, using SCAN, a meta-GGA functional, with spin. DFT starts from a learned potential's guess (PET-MAD or PET-OMat) where that lies near the starting structure, and from the starting structure too where the guess goes far. A few collinear magnetic orders are tried wherever a moment survives, and the relaxation keeps the starting symmetry unless such an order lowers it. All this is at 0 K, for perfectly ordered crystals, without zero-point energy, spin–orbit coupling, a Hubbard U or long-range dispersion forces. VASP gives the energies, forces and stresses, and our own optimiser moves the atoms and the cell, with the stress corrected for the finite cutoff."}, "values": {"volume_Å3_per_atom": 14.45, "density_g_per_cm3": 7.61, "formation_energy_eV_per_atom": -1.368, "band_gap_eV": 2.01, "least_direct_gap_eV": 2.01, "magnetic_order": "none"}, "structure": {"origin_choice": 2, "cell": {"a": 9.319}, "sites": [["Ag", "16c", 0, 0, 0], ["W", "8b", 0.375, 0.375, 0.375], ["O", "32e", 0.2646, 0.2646, 0.2646]], "relaxed_in": "SCAN", "starting_structure": "a calculated one from the Open Quantum Materials Database", "before_relaxation": {"space_group": "Fd-3m", "origin_choice": 2, "cell": {"a": 9.34}, "sites": [["Ag", "16c", 0, 0, 0], ["W", "8b", 0.375, 0.375, 0.375], ["O", "32e", 0.2635, 0.2635, 0.2635]]}}, "notes_on_the_results": {"notes": ["Relaxed Ag₂WO₄: space group Fd-3m, 14 atoms in the primitive cell, 14.45 Å³ per atom, 7.61 g/cm³", "Neighbours: Ag has 6 O at 2.47 Å [AgO₆ octahedron, angles 84 to 96°]. W has 4 O at 1.78 Å [WO₄ tetrahedron]. O has 1 W at 1.78 Å and 3 Ag at 2.47 Å. The shortest Ag–Ag distance is 3.29 Å and Ag–W 3.86 Å.", "Formation energy: −1.368 eV per atom, from fcc Ag (space group Fm-3m), bcc W (space group Im-3m) and O₂ molecules.", "Magnetism: no moments survive from a start with parallel spins.", "Band gap (SCAN): 2.01 eV, direct, at Γ."]}, "run_times": {"this_calculation": ["The learned potential PET-MAD, first guess at the structure, which DFT may not use (14 atoms): 17 s on 4 vCPUs (AMD EPYC).", "VASP, SCAN single point, 2 runs (14 atoms): 3.8 min (5×5×5 k-mesh) and 4.2 min (3×3×3 k-mesh, spin-polarised, light settings) on 4 vCPUs (AMD EPYC).", "The learned potential PET-OMat, finite-difference Hessian to precondition DFT's relaxation (14 atoms): 11 s on 4 vCPUs (AMD EPYC).", "VASP, SCAN relaxation (14 atoms, 3×3×3 k-mesh, 3 steps): 6.0 min on 4 vCPUs (Intel Xeon).", "VASP, SCAN single point with band energies (14 atoms, 4×4×4 k-mesh, bands at 34 k-points): 8.1 min on 4 vCPUs (Intel Xeon).", "Together these used 90 vCPU-minutes."]}}